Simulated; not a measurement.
{"formula": "KYMo2O8", "space_group": "Pbcn", "property": "band gap under pressure", "method": {"name": "r²SCAN, from cells of slightly less and more volume with the shape and atoms relaxed, at 0 K", "program": "dft", "known_error": "In our tests of r²SCAN on nine mostly stiff crystals without moments, the gap's dE/d ln V was on average 1.0 eV from the measured one and its dE/dP 7 meV per GPa, though a soft crystal's error per GPa can be many times that."}, "notes": ["The remaining notes are on the crystal's structure and ground state.", "In a wide-gap oxide of Ti, V, Nb, Ta, Mo or W, the gap in r²SCAN is typically 0 to 15% below the measured edge of absorption, by our tests."], "caution": "Some of these results are doubtful; see the notes after them.", "values": {"gap_slope_with_pressure_meV_per_GPa": -0.5, "gap_slope_with_log_volume_eV": 0.01, "least_direct_gap_slope_with_log_volume_eV": 0.01, "hydrostatic_bulk_modulus_GPa": 30.2}, "structure": {"cell": {"a": 5.073, "b": 18.434, "c": 7.953}, "sites": [["K", "4c", 0, 0.2267, 0.25], ["Y", "4c", 0, 0.9953, 0.25], ["Mo", "8d", 0.0209, 0.3989, 0.5118], ["O", "8d", 0.1066, 0.3124, 0.9816], ["O", "8d", 0.2311, 0.4017, 0.3348], ["O", "8d", 0.2408, 0.4069, 0.6865], ["O", "8d", 0.2502, 0.0349, 0.5033]], "relaxed_in": "r²SCAN", "starting_structure": "a calculated one from the Materials Project"}, "ground_state": {"method": "r²SCAN", "program": "dft", "energy_above_hull_meV_per_atom": 0, "band_gap_eV": 3.95, "magnetic_order": "none"}, "notes_on_the_results": {"notes": ["With 2% less and more volume (steps of 0.02 in ln V), and the shape and atoms relaxed, the pressure changes by +0.64 and −0.57 GPa, which is a bulk modulus of 30.2 GPa. Each 1% of volume changes a by 0.10%, b by 0.77% and c by 0.13%.", "The r²SCAN gap changes by −1 meV when squeezed and by 0 meV when stretched, so dE/d ln V is 0.01 eV and dE/dP is −0.5 meV per GPa.", "The gap stays direct, so the least direct gap has nearly the same slope.", "A slope of under 1 eV in the volume is within the method's error, so even its sign is unsure."]}, "run_times": {"this_property": ["r²SCAN relaxation in a fixed cell, 8 runs (48 atoms, 48 k-points): from 33 s (3 steps) to 91 s (5 steps) on 16 vCPUs (Intel Xeon), summing to 6.6 min.", "r²SCAN single point with band energies, 3 runs (48 atoms, bands at 24 k-points): from 21 s (12 k-points) to 23 s (18 k-points) on 16 vCPUs (Intel Xeon), summing to 65 s.", "Together these used 2.1 vCPU-hours."]}}